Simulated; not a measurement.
{"series": "dissociative adsorption, as the strain changes (reaction: SiHCl₃(g) → SiHCl₂* + Cl*; crystal: Si; face: (001)-2×1; cover of the other sites: none; at whichever two nearby dimer atoms give the lowest path (bare Si and bare Si))", "what_changes": "the strain", "about": "These values are gathered from the members' own records, and the series may have further members that aren't given here. A pair of members is compared in the methods that have both. The methods disagree on it if two put it in opposite orders, each by more than any stated margin, and it's otherwise too close to tell if one is within that margin. Signs are counted likewise. A percentage is null where the mean size is within the margin. Agreement between methods doesn't show that they're right.", "quantities": [{"quantity": "the barrier from the lowest earlier minimum on the surface to the saddle, in eV", "methods_and_checks": ["Plane-wave PAW DFT on slabs in the DFT code, with no zero-point terms. A learned potential proposed the structures, r²SCAN+rVV10 converged them, and any other method is a single point on those. This sort of step missed our check against measurements. Against 3 measured activation energies of hydrides' and HCl's sticking on Si(001) and Ge(001), with zero-point terms added and the lowest of our mechanisms for each, r²SCAN+rVV10 was off by 0.33 eV on average (98% of their mean size), and too low in each. On the same structures the error was 0.26 eV (77%) in HSE06-D3(BJ), 0.21 eV (62%) in rev-vdW-DF2, 0.19 eV (57%) in RPBE. An apparent activation energy of sticking is only a rough measure of the saddle's energy from the gas. RPBE has no dispersion term, so can put a state that dispersion binds, as it does a large adsorbed molecule, far too high. The methods' agreement is therefore also counted without it."], "members": [{"member": "strained by −3.0% in its plane", "r²SCAN+rVV10": 0.19, "HSE06-D3(BJ)": 0.15, "rev-vdW-DF2": 0.21, "RPBE": 0.29}, {"member": "strained by −1.5% in its plane", "r²SCAN+rVV10": 0.16, "HSE06-D3(BJ)": 0.12, "rev-vdW-DF2": 0.18, "RPBE": 0.25}, {"member": "none", "note": "Its own record lists a doubt.", "r²SCAN+rVV10": 0.14, "HSE06-D3(BJ)": 0.1, "rev-vdW-DF2": 0.16, "RPBE": 0.24}, {"member": "strained by +1.5% in its plane", "note": "Its own record lists a doubt.", "r²SCAN+rVV10": 0.12, "HSE06-D3(BJ)": 0.08, "rev-vdW-DF2": 0.14, "RPBE": 0.22}, {"member": "strained by +3.0% in its plane", "note": "Its own record lists a doubt.", "r²SCAN+rVV10": 0.13, "HSE06-D3(BJ)": 0.09, "rev-vdW-DF2": 0.13, "RPBE": 0.17}], "agreement": {"margin": 0.03, "all methods but RPBE": {"on_each_member's_sign": {"agree": 5, "disagree": 0}, "on_each_pair's_order": {"agree": 4, "disagree": 0, "too_close_to_tell": 6}}, "all methods": {"on_each_member's_sign": {"agree": 5, "disagree": 0}, "on_each_pair's_order": {"agree": 3, "disagree": 0, "too_close_to_tell": 7}}, "HSE06-D3(BJ) against r²SCAN+rVV10": {"on_each_member's_sign": {"agree": 5, "disagree": 0}, "on_each_pair's_order": {"agree": 4, "disagree": 0, "too_close_to_tell": 6}, "mean_difference": -0.04, "mean_absolute_difference_as_percent_of_the_mean_size": 27.0, "mean_absolute_difference_in_changes_between_members_as_percent_of_their_mean_size": 0.0}, "rev-vdW-DF2 against r²SCAN+rVV10": {"on_each_member's_sign": {"agree": 5, "disagree": 0}, "on_each_pair's_order": {"agree": 4, "disagree": 0, "too_close_to_tell": 6}, "mean_difference": 0.016, "mean_absolute_difference_as_percent_of_the_mean_size": 10.8, "mean_absolute_difference_in_changes_between_members_as_percent_of_their_mean_size": 23.5}, "RPBE against r²SCAN+rVV10": {"on_each_member's_sign": {"agree": 5, "disagree": 0}, "on_each_pair's_order": {"agree": 3, "disagree": 0, "too_close_to_tell": 7}, "mean_difference": 0.086, "mean_absolute_difference_as_percent_of_the_mean_size": 58.1, "mean_absolute_difference_in_changes_between_members_as_percent_of_their_mean_size": 76.5}}}, {"quantity": "the largest rise on the whole way from the reactants to the products, any desorption included, in eV", "methods_and_checks": ["Plane-wave PAW DFT on slabs in the DFT code, with no zero-point terms. A learned potential proposed the structures, r²SCAN+rVV10 converged them, and any other method is a single point on those. This sort of step missed our check against measurements. Against 3 measured activation energies of hydrides' and HCl's sticking on Si(001) and Ge(001), with zero-point terms added and the lowest of our mechanisms for each, r²SCAN+rVV10 was off by 0.33 eV on average (98% of their mean size), and too low in each. On the same structures the error was 0.26 eV (77%) in HSE06-D3(BJ), 0.21 eV (62%) in rev-vdW-DF2, 0.19 eV (57%) in RPBE. An apparent activation energy of sticking is only a rough measure of the saddle's energy from the gas. RPBE has no dispersion term, so can put a state that dispersion binds, as it does a large adsorbed molecule, far too high. The methods' agreement is therefore also counted without it."], "members": [{"member": "strained by −3.0% in its plane", "r²SCAN+rVV10": 0.19, "HSE06-D3(BJ)": 0.15, "rev-vdW-DF2": 0.21, "RPBE": 0.46}, {"member": "strained by −1.5% in its plane", "r²SCAN+rVV10": 0.16, "HSE06-D3(BJ)": 0.12, "rev-vdW-DF2": 0.18, "RPBE": 0.41}, {"member": "none", "note": "Its own record lists a doubt.", "r²SCAN+rVV10": 0.14, "HSE06-D3(BJ)": 0.1, "rev-vdW-DF2": 0.16, "RPBE": 0.4}, {"member": "strained by +1.5% in its plane", "note": "Its own record lists a doubt.", "r²SCAN+rVV10": 0.12, "HSE06-D3(BJ)": 0.08, "rev-vdW-DF2": 0.14, "RPBE": 0.36}, {"member": "strained by +3.0% in its plane", "note": "Its own record lists a doubt.", "r²SCAN+rVV10": 0.13, "HSE06-D3(BJ)": 0.09, "rev-vdW-DF2": 0.13, "RPBE": 0.33}], "agreement": {"margin": 0.03, "all methods but RPBE": {"on_each_member's_sign": {"agree": 5, "disagree": 0}, "on_each_pair's_order": {"agree": 4, "disagree": 0, "too_close_to_tell": 6}}, "all methods": {"on_each_member's_sign": {"agree": 5, "disagree": 0}, "on_each_pair's_order": {"agree": 4, "disagree": 0, "too_close_to_tell": 6}}, "HSE06-D3(BJ) against r²SCAN+rVV10": {"on_each_member's_sign": {"agree": 5, "disagree": 0}, "on_each_pair's_order": {"agree": 4, "disagree": 0, "too_close_to_tell": 6}, "mean_difference": -0.04, "mean_absolute_difference_as_percent_of_the_mean_size": 27.0, "mean_absolute_difference_in_changes_between_members_as_percent_of_their_mean_size": 0.0}, "rev-vdW-DF2 against r²SCAN+rVV10": {"on_each_member's_sign": {"agree": 5, "disagree": 0}, "on_each_pair's_order": {"agree": 4, "disagree": 0, "too_close_to_tell": 6}, "mean_difference": 0.016, "mean_absolute_difference_as_percent_of_the_mean_size": 10.8, "mean_absolute_difference_in_changes_between_members_as_percent_of_their_mean_size": 23.5}, "RPBE against r²SCAN+rVV10": {"on_each_member's_sign": {"agree": 5, "disagree": 0}, "on_each_pair's_order": {"agree": 4, "disagree": 0, "too_close_to_tell": 6}, "mean_difference": 0.244, "mean_absolute_difference_as_percent_of_the_mean_size": 164.9, "mean_absolute_difference_in_changes_between_members_as_percent_of_their_mean_size": 94.1}}}, {"quantity": "the saddle's energy from the gas, in eV", "methods_and_checks": ["Plane-wave PAW DFT on slabs in the DFT code, with no zero-point terms. A learned potential proposed the structures, r²SCAN+rVV10 converged them, and any other method is a single point on those. This sort of step missed our check against measurements. Against 3 measured activation energies of hydrides' and HCl's sticking on Si(001) and Ge(001), with zero-point terms added and the lowest of our mechanisms for each, r²SCAN+rVV10 was off by 0.33 eV on average (98% of their mean size), and too low in each. On the same structures the error was 0.26 eV (77%) in HSE06-D3(BJ), 0.21 eV (62%) in rev-vdW-DF2, 0.19 eV (57%) in RPBE. An apparent activation energy of sticking is only a rough measure of the saddle's energy from the gas. RPBE has no dispersion term, so can put a state that dispersion binds, as it does a large adsorbed molecule, far too high. The methods' agreement is therefore also counted without it."], "members": [{"member": "strained by −3.0% in its plane", "r²SCAN+rVV10": -0.23, "HSE06-D3(BJ)": -0.43, "rev-vdW-DF2": -0.2, "RPBE": 0.46}, {"member": "strained by −1.5% in its plane", "r²SCAN+rVV10": -0.24, "HSE06-D3(BJ)": -0.44, "rev-vdW-DF2": -0.22, "RPBE": 0.41}, {"member": "none", "note": "Its own record lists a doubt.", "r²SCAN+rVV10": -0.26, "HSE06-D3(BJ)": -0.44, "rev-vdW-DF2": -0.23, "RPBE": 0.4}, {"member": "strained by +1.5% in its plane", "note": "Its own record lists a doubt.", "r²SCAN+rVV10": -0.27, "HSE06-D3(BJ)": -0.44, "rev-vdW-DF2": -0.25, "RPBE": 0.36}, {"member": "strained by +3.0% in its plane", "note": "Its own record lists a doubt.", "r²SCAN+rVV10": -0.26, "HSE06-D3(BJ)": -0.43, "rev-vdW-DF2": -0.25, "RPBE": 0.33}], "agreement": {"margin": 0.03, "all methods but RPBE": {"on_each_member's_sign": {"agree": 5, "disagree": 0}, "on_each_pair's_order": {"agree": 0, "disagree": 0, "too_close_to_tell": 10}}, "all methods": {"on_each_member's_sign": {"agree": 0, "disagree": 5}, "on_each_pair's_order": {"agree": 0, "disagree": 0, "too_close_to_tell": 10}}, "HSE06-D3(BJ) against r²SCAN+rVV10": {"on_each_member's_sign": {"agree": 5, "disagree": 0}, "on_each_pair's_order": {"agree": 0, "disagree": 0, "too_close_to_tell": 10}, "mean_difference": -0.184, "mean_absolute_difference_as_percent_of_the_mean_size": 73.0, "mean_absolute_difference_in_changes_between_members_as_percent_of_their_mean_size": null}, "rev-vdW-DF2 against r²SCAN+rVV10": {"on_each_member's_sign": {"agree": 5, "disagree": 0}, "on_each_pair's_order": {"agree": 1, "disagree": 0, "too_close_to_tell": 9}, "mean_difference": 0.022, "mean_absolute_difference_as_percent_of_the_mean_size": 8.7, "mean_absolute_difference_in_changes_between_members_as_percent_of_their_mean_size": null}, "RPBE against r²SCAN+rVV10": {"on_each_member's_sign": {"agree": 0, "disagree": 5}, "on_each_pair's_order": {"agree": 1, "disagree": 0, "too_close_to_tell": 9}, "mean_difference": 0.644, "mean_absolute_difference_as_percent_of_the_mean_size": 255.6, "mean_absolute_difference_in_changes_between_members_as_percent_of_their_mean_size": null}}}, {"quantity": "the adsorption energy, in eV", "methods_and_checks": ["Plane-wave PAW DFT on slabs in the DFT code, with no zero-point terms. A learned potential proposed the structures, r²SCAN+rVV10 converged them, and any other method is a single point on those. This sort of step missed our check against measurements. Against 3 measured activation energies of hydrides' and HCl's sticking on Si(001) and Ge(001), with zero-point terms added and the lowest of our mechanisms for each, r²SCAN+rVV10 was off by 0.33 eV on average (98% of their mean size), and too low in each. On the same structures the error was 0.26 eV (77%) in HSE06-D3(BJ), 0.21 eV (62%) in rev-vdW-DF2, 0.19 eV (57%) in RPBE. An apparent activation energy of sticking is only a rough measure of the saddle's energy from the gas. RPBE has no dispersion term, so can put a state that dispersion binds, as it does a large adsorbed molecule, far too high. The methods' agreement is therefore also counted without it."], "members": [{"member": "strained by −3.0% in its plane", "r²SCAN+rVV10": -0.41, "HSE06-D3(BJ)": -0.58, "rev-vdW-DF2": -0.41, "RPBE": 0.17}, {"member": "strained by −1.5% in its plane", "r²SCAN+rVV10": -0.41, "HSE06-D3(BJ)": -0.56, "rev-vdW-DF2": -0.4, "RPBE": 0.16}, {"member": "none", "note": "Its own record lists a doubt.", "r²SCAN+rVV10": -0.4, "HSE06-D3(BJ)": -0.54, "rev-vdW-DF2": -0.39, "RPBE": 0.16}, {"member": "strained by +1.5% in its plane", "note": "Its own record lists a doubt.", "r²SCAN+rVV10": -0.39, "HSE06-D3(BJ)": -0.52, "rev-vdW-DF2": -0.39, "RPBE": 0.14}, {"member": "strained by +3.0% in its plane", "note": "Its own record lists a doubt.", "r²SCAN+rVV10": -0.39, "HSE06-D3(BJ)": -0.52, "rev-vdW-DF2": -0.38, "RPBE": 0.16}], "agreement": {"margin": 0.03, "all methods but RPBE": {"on_each_member's_sign": {"agree": 5, "disagree": 0}, "on_each_pair's_order": {"agree": 0, "disagree": 0, "too_close_to_tell": 10}}, "all methods": {"on_each_member's_sign": {"agree": 0, "disagree": 5}, "on_each_pair's_order": {"agree": 0, "disagree": 0, "too_close_to_tell": 10}}, "HSE06-D3(BJ) against r²SCAN+rVV10": {"on_each_member's_sign": {"agree": 5, "disagree": 0}, "on_each_pair's_order": {"agree": 0, "disagree": 0, "too_close_to_tell": 10}, "mean_difference": -0.144, "mean_absolute_difference_as_percent_of_the_mean_size": 36.0, "mean_absolute_difference_in_changes_between_members_as_percent_of_their_mean_size": null}, "rev-vdW-DF2 against r²SCAN+rVV10": {"on_each_member's_sign": {"agree": 5, "disagree": 0}, "on_each_pair's_order": {"agree": 0, "disagree": 0, "too_close_to_tell": 10}, "mean_difference": 0.006, "mean_absolute_difference_as_percent_of_the_mean_size": 1.5, "mean_absolute_difference_in_changes_between_members_as_percent_of_their_mean_size": null}, "RPBE against r²SCAN+rVV10": {"on_each_member's_sign": {"agree": 0, "disagree": 5}, "on_each_pair's_order": {"agree": 0, "disagree": 0, "too_close_to_tell": 10}, "mean_difference": 0.558, "mean_absolute_difference_as_percent_of_the_mean_size": 139.5, "mean_absolute_difference_in_changes_between_members_as_percent_of_their_mean_size": null}}}, {"quantity": "the reaction energy, in eV", "methods_and_checks": ["Plane-wave PAW DFT on slabs in the DFT code, with no zero-point terms. A learned potential proposed the structures, r²SCAN+rVV10 converged them, and any other method is a single point on those. This sort of step missed our check against measurements. Against 3 measured activation energies of hydrides' and HCl's sticking on Si(001) and Ge(001), with zero-point terms added and the lowest of our mechanisms for each, r²SCAN+rVV10 was off by 0.33 eV on average (98% of their mean size), and too low in each. On the same structures the error was 0.26 eV (77%) in HSE06-D3(BJ), 0.21 eV (62%) in rev-vdW-DF2, 0.19 eV (57%) in RPBE. An apparent activation energy of sticking is only a rough measure of the saddle's energy from the gas. RPBE has no dispersion term, so can put a state that dispersion binds, as it does a large adsorbed molecule, far too high. The methods' agreement is therefore also counted without it."], "members": [{"member": "strained by −3.0% in its plane", "r²SCAN+rVV10": -2.4, "HSE06-D3(BJ)": -2.64, "rev-vdW-DF2": -2.25, "RPBE": -1.41}, {"member": "strained by −1.5% in its plane", "r²SCAN+rVV10": -2.42, "HSE06-D3(BJ)": -2.65, "rev-vdW-DF2": -2.27, "RPBE": -1.47}, {"member": "none", "note": "Its own record lists a doubt.", "r²SCAN+rVV10": -2.44, "HSE06-D3(BJ)": -2.65, "rev-vdW-DF2": -2.29, "RPBE": -1.52}, {"member": "strained by +1.5% in its plane", "note": "Its own record lists a doubt.", "r²SCAN+rVV10": -2.47, "HSE06-D3(BJ)": -2.66, "rev-vdW-DF2": -2.32, "RPBE": -1.58}, {"member": "strained by +3.0% in its plane", "note": "Its own record lists a doubt.", "r²SCAN+rVV10": -2.49, "HSE06-D3(BJ)": -2.67, "rev-vdW-DF2": -2.33, "RPBE": -1.6}], "agreement": {"margin": 0.03, "all methods but RPBE": {"on_each_member's_sign": {"agree": 5, "disagree": 0}, "on_each_pair's_order": {"agree": 0, "disagree": 0, "too_close_to_tell": 10}}, "all methods": {"on_each_member's_sign": {"agree": 5, "disagree": 0}, "on_each_pair's_order": {"agree": 0, "disagree": 0, "too_close_to_tell": 10}}, "HSE06-D3(BJ) against r²SCAN+rVV10": {"on_each_member's_sign": {"agree": 5, "disagree": 0}, "on_each_pair's_order": {"agree": 0, "disagree": 0, "too_close_to_tell": 10}, "mean_difference": -0.21, "mean_absolute_difference_as_percent_of_the_mean_size": 8.6, "mean_absolute_difference_in_changes_between_members_as_percent_of_their_mean_size": 69.6}, "rev-vdW-DF2 against r²SCAN+rVV10": {"on_each_member's_sign": {"agree": 5, "disagree": 0}, "on_each_pair's_order": {"agree": 6, "disagree": 0, "too_close_to_tell": 4}, "mean_difference": 0.152, "mean_absolute_difference_as_percent_of_the_mean_size": 6.2, "mean_absolute_difference_in_changes_between_members_as_percent_of_their_mean_size": 8.7}, "RPBE against r²SCAN+rVV10": {"on_each_member's_sign": {"agree": 5, "disagree": 0}, "on_each_pair's_order": {"agree": 6, "disagree": 0, "too_close_to_tell": 4}, "mean_difference": 0.928, "mean_absolute_difference_as_percent_of_the_mean_size": 38.0, "mean_absolute_difference_in_changes_between_members_as_percent_of_their_mean_size": 113.0}}}]}